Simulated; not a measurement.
{"formula": "SiSe2", "space_group": "Ibam", "property": "relaxed structure and ground state", "method": {"name": "MS2", "program": "VASP 6.6.1", "in_general": "The crystal is relaxed with density functional theory in VASP, a plane-wave PAW code, using MS2, a meta-GGA functional, with spin. DFT starts from a learned potential's guess (PET-MAD or PET-OMat) where that lies near the starting structure, and from the starting structure too where the guess goes far. A few collinear magnetic orders are tried wherever a moment survives, and the relaxation keeps the starting symmetry unless such an order lowers it. All this is at 0 K, for perfectly ordered crystals, without zero-point energy, spin–orbit coupling, a Hubbard U or long-range dispersion forces. VASP gives the energies, forces and stresses, and our own optimiser moves the atoms and the cell, with the stress corrected for the finite cutoff. In our tests, runs on one structure settled in states up to 0.17 eV per atom apart, and volumes were up to 8% too small."}, "structure": {"cell": {"a": 6.567, "b": 9.877, "c": 5.936}, "sites": [["Si", "4a", 0, 0, 0.25], ["Se", "8j", 0.1915, 0.1206, 0]], "relaxed_in": "MS2", "starting_structure": "a measured one from the Crystallography Open Database", "before_relaxation": {"space_group": "Ibam", "cell": {"a": 5.998, "b": 9.669, "c": 5.851}, "sites": [["Si", "4a", 0, 0, 0.25], ["Se", "8j", 0.2116, 0.1234, 0]]}}, "values": {"volume_Å3_per_atom": 32.08, "density_g_per_cm3": 3.21, "formation_energy_eV_per_atom": -0.446, "band_gap_eV": 2.66, "least_direct_gap_eV": 2.7, "magnetic_order": "none"}, "measured": ["Measured at an unlisted temperature: a = 5.998 Å, b = 9.669 Å and c = 5.851 Å (Peters and Krebs, Acta Crystallographica B 38, 1270, 1982; COD 2107125). The relaxed volume is 13.5% larger. In the measured cell, the relaxed fractional coordinates put every atom within 0.13 Å of its measured place."], "notes_on_the_results": {"notes": ["Relaxed SiSe₂: space group Ibam, 6 atoms in the primitive cell, 32.08 Å³ per atom, 3.21 g/cm³", "Neighbours: Si has 4 Se at 2.28 Å [SiSe₄ tetrahedron, angles 99 to 117°]. Se has 2 Si at 2.28 Å (81° apart). The shortest Si–Si distance is 2.97 Å.", "The strongest bonds, judged by their lengths, form chains, and the shortest contact between those is Se–Se at 3.99 Å.", "Formation energy: −0.446 eV per atom, from Si (space group Fd-3m) and trigonal Se (space group P3_121).", "Magnetism: no moments survive from a start with parallel spins.", "Band gap (MS2): 2.66 eV, indirect, from a point near k = (0.67, 0, 0) to a point near k = (0, 1, 0.07). The least direct gap is 2.70 eV, at the zone-boundary point k = (0, 1, 0). Here k is in the reciprocal axes of the conventional cell."]}, "run_times": {"this_calculation": ["VASP, MS2 single point (6 atoms, 3×3×3 k-mesh, spin-polarised, light settings): 51 s on 4 vCPUs (AMD EPYC).", "The learned potential PET-OMat, finite-difference Hessian to precondition DFT's relaxation, 2 runs (6 atoms): 8 to 11 s each on 4 vCPUs (AMD EPYC).", "VASP, MS2 relaxation, 2 runs (6 atoms): 2.1 min (3×3×3 k-mesh, 7 steps) and 3.5 min (5×5×5 k-mesh, 3 steps) on 4 vCPUs (AMD EPYC).", "VASP, MS2 single point with band energies (6 atoms, 48 k-points, bands at 88 k-points): 3.9 min on 4 vCPUs (AMD EPYC).", "Together these used 43 vCPU-minutes."]}}